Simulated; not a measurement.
{"formula": "CoF3", "space_group": "P4/mbm", "property": "refractive index and optical absorption", "method": {"name": "r²SCAN+U by independent particles, moved to HSE06's gap, without excitons, local fields, phonons or spin–orbit coupling", "program": "dft", "known_error": "We have no test on magnets, and in our tests on 54 other crystals with direct gaps over 1.2 eV, it missed the refractive index measured below the gap by 3% on average."}, "notes": ["In a magnet one shift for all transitions is crude, and those within an ion's own shell, which colour many such crystals, are missing.", "The onsets share the error of HSE06's gap. In our tests on 44 magnetic insulators of 3d metals, HSE06 missed the measured gap, mostly an edge of absorption, by 0.7 eV on average, and was usually too wide.", "The remaining notes are on the crystal's structure and ground state.", "In our tests on five chlorides and bromides, the gap in r²SCAN with a U was up to 1.5 eV too narrow. We have tested no fluoride, whose gap may be several eV too narrow.", "r²SCAN+U can choose the wrong magnetic order, or give one to a crystal that really has none."], "structure": {"cell": {"a": 5.371, "c": 3.83}, "sites": [["Co", "2c", 0, 0.5, 0.5], ["F", "2d", 0, 0.5, 0], ["F", "4h", 0.2424, 0.7424, 0.5]], "relaxed_in": "r²SCAN+U (U = 2.3 eV on Co)", "starting_structure": "a calculated one from the Materials Project"}, "values": {"refractive_index_at_long_wavelengths": 1.62, "electronic_permittivity": 2.63, "refractive_index_at_589_nm": 1.66, "refractive_index_at_589_nm_by_polarisation": {"across c": 1.68, "along c": 1.62}, "birefringence_at_long_wavelengths": 0.051, "birefringence_at_589_nm": 0.058, "abbe_number": 20, "onset_of_direct_absorption_at_1_per_μm_eV": 4.3, "onset_above_band_gap_eV": 0.12, "onset_of_direct_absorption_at_10_per_μm_eV": 4.87, "direct_absorption_at_589_nm_per_μm": 0, "efficiency_of_an_ideal_solar_cell_0.5_μm_thick_by_direct_absorption_percent": 0.0}, "measured": ["Measured on CoF3 (R-3c): refractive index 1.726 (at 589 nm, greatest principal value).", "Measured on CoF3 (R-3c): refractive index 1.703 (at 589 nm, in the basal plane).", "Measured on CoF3 (R-3c): refractive index 1.726 (at 589 nm, along c).", "Measured on CoF3 (R-3c): refractive index 1.703 (at 589 nm, middle principal value)."], "ground_state": {"method": "r²SCAN+U", "program": "dft", "energy_above_hull_meV_per_atom": 18, "magnetic_order": "antiferromagnetic"}, "notes_on_the_results": {"notes": ["Every transition is moved up by 1.65 eV, which makes the least direct gap 4.18 eV, as in HSE06. That is also its band gap.", "The transition across r²SCAN+U's least direct gap is forbidden or nearly so: its Kane energy 2|p|²/m is under 0.01 eV. No transition at that point up to 3.0 eV higher has a mean Kane energy of 1 eV.", "The polarisations' onsets lie close together: their spread, from where one reaches 1 per μm to where all do, is 0.05 eV.", "Up to 11 eV, the mean ε₂, smoothed by 0.1 eV, has peaks of 5.8 at 5.7 eV, 2.9 at 6.8 eV, 0.85 at 8.7 eV and 0.58 at 10.3 eV.", "The remaining notes are on the crystal's structure and ground state.", "The crystal lies 18 meV per atom above another structure of this formula, in space group C2/c."]}, "run_times": {"this_property": ["HSE06 single point (16 atoms, 32 k-points, spin-polarised): 19 s on 16 vCPUs (AMD EPYC).", "r²SCAN+U single point with independent-particle optics (16 atoms, 245 k-points, 144 bands, k·p interpolation between the k-points, spin-polarised): 52 s on 16 vCPUs (AMD EPYC).", "r²SCAN+U single point with independent-particle optics (16 atoms, 245 k-points, 1 k-point for the optics, 46 empty bands, spin-polarised): 15 s on 16 vCPUs (AMD EPYC).", "Together these used 23 vCPU-minutes."]}}